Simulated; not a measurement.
{"formula": "V5MnFe6", "space_group": "Cmmm", "property": "Bader charges", "method": {"name": "r²SCAN, with Bader's analysis of the density", "program": "our DFT code", "known_error": "In our tests on over 100 crystals, our DFT code's and VASP's mean charges of an element differed by 0.01 e in the median, and by about 0.3 e at most, in perchlorates, where our DFT code's match a calculation with all the electrons."}, "notes": ["Sites are numbered by element in the order of the structure's list, and are given only where an element's atoms differ by 0.05 e or more.", "A Bader charge is not an oxidation state: in a salt it's usually smaller, and in an alloy it also counts how the atoms share the space.", "Our own script averages the atoms' charges, and gives any maximum of the density on a bond between two like atoms of a non-metal or metalloid to those atoms.", "Electrons between the atoms, as in an electride, count as an atom's unless the density has a maximum there.", "The remaining notes are on the crystal's structure and ground state.", "r²SCAN puts the magnetic metals Cr, Fe and Co too low in energy beside many of their compounds, so one that has been made can seem unstable, most of all where that element is among its competing phases.", "r²SCAN can give a metal moments that are too large, or that the real one lacks, and can choose the wrong order.", "r²SCAN's large moments on V made several metals' volumes over 5% too large in our tests."], "values": {"mean_charges_e": {"V": 0.82, "Mn": 0.13, "Fe": -0.7}, "charges_of_unlike_sites_e": {"Fe1": -0.66, "Fe2": -0.72}, "mean_basin_volumes_Å3": {"V": 10.6, "Mn": 12.3, "Fe": 14.2}}, "structure": {"cell": {"a": 4.142, "b": 12.401, "c": 5.86}, "sites": [["V", "2a", 0, 0, 0], ["V", "4i", 0, 0.3328, 0], ["V", "4j", 0, 0.3378, 0.5], ["Mn", "2d", 0, 0, 0.5], ["Fe", "4l", 0, 0.5, 0.243], ["Fe", "8n", 0, 0.1693, 0.2476]], "relaxed_in": "r²SCAN", "starting_structure": "a calculated one from the Alexandria database"}, "ground_state": {"method": "r²SCAN", "program": "our DFT code", "energy_above_hull_meV_per_atom": 69, "magnetic_order": "ferrimagnetic"}, "run_times": {"this_property": ["Our DFT code, r²SCAN single point with Bader charges (12 atoms, 576 k-points, spin-polarised): 35 s on 16 vCPUs (AMD EPYC)."]}}